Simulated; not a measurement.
{"formula": "LaRhIn", "space_group": "P-62m", "property": "Raman spectrum", "method": {"name": "harmonic modes at Γ, from force constants by perturbation theory in r²SCAN", "program": "The DFT code, with our own scripts for the modes and their symmetries", "known_error": "In our tests on 8 metals, half of 23 measured Raman lines were met within 2.1%, but three were 13 to 15% off."}, "notes": ["The lines' areas aren't calculated.", "The k-points can move a metal's low modes far: in our tests a denser mesh raised one by half in one metal, and made a large imaginary one real in another.", "The remaining notes are on the crystal's structure and ground state.", "A real form can lie above another if it is made at high pressure or temperature. DFT can also misrank two forms, as r²SCAN puts rutile above anatase, and hcp Co above bcc."], "caution": "Some of these results are doubtful; see the notes after them.", "values": {"lines_allowed_by_symmetry": 10, "strongest_line_cm-1": null, "strongest_line_percent_of_area": null, "strongest_line_efficiency_1e-9_per_cm_per_sr": null, "total_efficiency_1e-9_per_cm_per_sr": null, "lines": [{"frequency_cm-1": 65, "symmetry": "E′", "kinetic_energy_and_motion": "Rh 49%, La 30%, In 21%"}, {"frequency_cm-1": 78, "symmetry": "E′", "kinetic_energy_and_motion": "Rh 69%, La 26%"}, {"frequency_cm-1": 84, "symmetry": "E′", "kinetic_energy_and_motion": "La 42%, Rh 37%, In 21%"}, {"frequency_cm-1": 85, "symmetry": "A1′", "kinetic_energy_and_motion": "La 76%, In 24%"}, {"frequency_cm-1": 88, "symmetry": "E″", "kinetic_energy_and_motion": "La 96%"}, {"frequency_cm-1": 95, "symmetry": "E′", "kinetic_energy_and_motion": "Rh 77%"}, {"frequency_cm-1": 117, "symmetry": "E″", "kinetic_energy_and_motion": "In 96%"}, {"frequency_cm-1": 130, "symmetry": "E′", "kinetic_energy_and_motion": "In 63%, La 22%, Rh 16%"}, {"frequency_cm-1": 139, "symmetry": "E′", "kinetic_energy_and_motion": "In 50%, La 28%, Rh 23%"}, {"frequency_cm-1": 156, "symmetry": "A1′", "kinetic_energy_and_motion": "In 76%, La 24%"}], "optical_modes_by_where_symmetry_allows_them": {"Raman": "2A1′ + 2E″", "infrared": "3A2″", "Raman and infrared": "6E′", "neither Raman nor infrared": "A1″ + 2A2′"}}, "structure": {"cell": {"a": 7.655, "c": 4.123}, "sites": [["La", "3f", 0.4144, 0, 0], ["Rh", "1a", 0, 0, 0], ["Rh", "2d", "1/3", "2/3", 0.5], ["In", "3g", 0.7556, 0, 0.5]], "relaxed_in": "r²SCAN", "starting_structure": "a calculated one from the Materials Project"}, "ground_state": {"method": "r²SCAN", "program": "dft", "energy_above_hull_meV_per_atom": 14, "magnetic_order": "none"}, "notes_on_the_results": {"notes": ["In r²SCAN the crystal has no gap, so any laser would be in resonance.", "A separate calculation of its harmonic spectrum, by frozen waves, found no imaginary mode at its own wavevectors.", "The remaining notes are on the crystal's structure and ground state.", "The crystal lies 14 meV per atom above another structure of this formula, one built by analogy with a form of LuRhIn, in space group Pnma."]}, "run_times": {"this_property": ["r²SCAN DFPT Γ-point phonons with their ground state (9 atoms, 588 k-points): 17 min on 16 vCPUs (AMD EPYC)."]}}